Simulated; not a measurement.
{"title": "Selective deposition: binding and first reactions of HfCl₄ [hafnium tetrachloride] on amorphous SiO₂ with 4.1 Si–CH₃ per nm²", "notation": "A star marks what is bound to the surface.", "series": [{"series": "Selective deposition: HfCl₄ [hafnium tetrachloride] on each surface", "what_changes": "the surface"}, {"series": "Selective deposition: each precursor on amorphous SiO₂ with 4.1 Si–CH₃ per nm²", "what_changes": "the precursor"}], "method": {"slab": "The slab was cut from a glass that the learned potential PET-MAD-S 1.6 quenched from the melt, and that r²SCAN+rVV10 relaxed to zero stress. Its lower part is held, and the cut bonds there are capped with H or OH. That potential chose which silanols to condense, and annealed the top, and r²SCAN+rVV10 then chose among several forms. CH₃ took the place of every silanol's OH, and one Si bears two. For this record DFT relaxed all but the 34 held atoms of the slab's 113 (Si₂₉C₆H₂₄O₅₄), in a periodic cell of 12.05 by 12.04 Å at 91° (1.45 nm²) that is 30 Å high.", "dft": "Plane-wave PAW DFT, with a cutoff of 540 eV (around which the plane waves fade out), the Γ point alone, Gaussian smearing of 0.01 eV and a dipole correction. Each gas is one molecule in a box, at the same cutoff. Structures were converged on r²SCAN+rVV10's own forces, to 0.03 eV/Å unless a doubt says otherwise, by our optimiser, in which a learned potential only chooses the next point. Each energy is then a single point with a search for lower electronic states, magnetic ones included. The values in HSE06-D3(BJ), optB88-vdW, rev-vdW-DF2 and ωB97M-V are such single points on r²SCAN+rVV10's structures, and not those methods' own minima or saddles.", "search_for_poses": "Poses of the whole molecule were proposed by the learned potential PET-MAD-S 1.6.0 and another learned potential, from 208 starts and by brief heating. DFT relaxed 6 of the lowest. The bound state is the lowest that stayed whole, of those and of the reactions' own starts, and a lower one may exist.", "search_for_reactions": "The sorts of reaction were chosen by rule, from the molecule's groups and the face's sites. Each was searched with the potential PET-MAD (PET-MAD-S 1.6, learned from r²SCAN without spin), with D3(BJ) added, from many docked starts at a few sites of each kind and from the lowest poses, by climbing from half-made bonds and by driving them. A second search with a learned potential proposed further paths. DFT followed the likeliest paths of the likeliest sorts, going by their tops and by how firmly their products are held. A product is its own path's, and a lower one may lie at another site. A saddle has a negative curvature in DFT, and was followed down on both sides. No barrier was searched for between the gas, the bound state and a path's own start. A lower path, or another reaction altogether, may exist.", "warnings": "The optimiser's points go through the program's interface for dynamics, which can warn of a trajectory's energy whenever the search jumps to an unrelated structure. A real change of electronic state at a given structure shows against its single point, and is then listed as a doubt.", "states": "All of these are r²SCAN+rVV10's, unless a key names another method. An atom's number is its place in the cell, and a bonded neighbour is any atom within about 1.3 times the sum of the covalent radii, which at a saddle can be a mere contact. Energies count from the surface before the step, with any arriving gas far away. An imaginary wavenumber is from DFT's curvature along a direction that the optimiser's model gave, so its size is a lower limit. A slab's gap and edges are those of the whole thin slab at its k-points, surface states and underside included, so they aren't the material's own. Where a molecule has no bound empty level, its LUMO is a state of its box. The dipole is the whole cell's, and is positive where its positive end is on top. Positions are those of the molecule and the atoms that hold it, with the vacuum along +z."}, "known_errors": ["This method's transition states missed our check against measurements: r²SCAN+rVV10 put 18 of 19, mostly of small molecules on silicon and metals, lower against the gas than experiments do, and was off by 0.38 eV on average (76% of their mean size, or 3.7 decades in a rate at 250 °C), and rev-vdW-DF2 by 0.30 eV (59%). A second check judged r²SCAN+rVV10's mean errors by pass marks that we fixed beforehand. Its measurements are mostly of small molecules, and its desorptions mostly of weakly bound ones, near 200 K. The 55 free-energy barriers to desorption from metals were 22% off, mostly too high, which passes, but is no better than guessing one value for all (rev-vdW-DF2 was 30% off, mostly too low, and misses). Without Au and Ag r²SCAN+rVV10's error is 32%, which would miss. The 31 on bare oxides and graphite were 18% off, which passes (rev-vdW-DF2 was 29% off, and misses). The 20 prefactors of desorption were 1.5 decades off, mostly too high, which only just passes, but is no better than guessing one value for all. The 16 free-energy barriers to a first reaction on metals were 26% off, mostly too low, which misses (rev-vdW-DF2 was 26% off, mostly too low, and misses). The 14 free-energy barriers to a layer's decomposition on metals were 51% off, mostly too high, which misses, and is no better than guessing one value for all (rev-vdW-DF2 was 50% off, and misses). The worst was four times too high, in a perfect layer that left its fragments no free site, and 3 more layers gave no value. The 10 chances that a precursor reacts at a collision were 4.2 decades off, too high in 8, which misses, and is no better than guessing one value for all (rev-vdW-DF2 was 4.0 decades off, too high in 8, and misses). About half of those references are our estimates from the dose that saturates a face, whereas the calculation is for its best site. The 12 chances that H₂ or CH₄ reacts at a collision with a metal were 1.6 decades off, too high in 12, which passes (rev-vdW-DF2 was 1.0 decades off, too high in 10, and passes). The 43 full layers' densities were 27% off, which misses. On metals the outcome was right for 42 of 43 molecules that react on heating, and 18 of 27 that leave whole, which misses. Another 5 of its slowest cases hadn't ended. No rate was checked for a precursor of Mo, Ru or Hf, on a native oxide, or for any precursor on a layer.", "In r²SCAN+rVV10, 39 bound states moved by 0.02 eV on average (1% of the binding), and by 0.2 eV at most. The tops of 34 fastest reactions moved by 0.11 eV (11% of the barrier): four were lower by 0.1 to 0.5 eV, and three were higher, the worst by 0.8 and 1.2 eV. Once a slower reaction's top fell by 0.5 eV, which made it the fastest. Both searches share their potentials and their rules for sites, so they can miss the same path.", "Outside the rates, energies are electronic ones, extrapolated to no smearing, with no zero-point, thermal or entropy terms and no spin–orbit coupling. They hold for this slab and coverage, and the slab's size wasn't varied for this case.", "The face is one ideal slab, without steps, defects or impurities other than any that its description names, and it carries one such molecule in each cell.", "These are calculated steps on ideal slabs, and no forecast of whether or where a film grows, even where the methods agree. A rule that we built on such steps called 22 of 50 published cases of selective deposition rightly (44%), where always saying “no selectivity” gets 25.", "The methylated SiO₂ slab may not be in its lowest form. "], "doubts": ["This is one patch of 1.5 nm² of one glass, whose sites differ from each other and from other patches'. It has strained small rings, and hollows about 5 Å deep. Its CH₃ are crowded, so taking one off can also release strain."], "binding": {"value": {"quantity": "adsorption energy, which is negative where it binds. With its sign turned it's the barrier to desorption, if none lies in the way of adsorption", "eV": {"r²SCAN+rVV10": -0.93, "HSE06-D3(BJ)": -1.05, "optB88-vdW": -0.99, "rev-vdW-DF2": -0.76, "ωB97M-V": -1.07}, "agreement": "The slab's 5 methods with dispersion agree on the sign, and span 0.31 eV, or 33% of r²SCAN+rVV10's value."}, "relaxed_poses_above_the_lowest_in_r²SCAN+rVV10_eV": "0.00 (it reacted), 0.40, 0.40, 0.40, 0.80, 0.89. These are the relaxations' own energies, before any search for a lower magnetic state.", "held_by": "2 bonds between its Hf and the face's O", "shortest_distances_Å": {"its Hf to the face's O": 2.35}, "its_most_stretched_bond": "Hf–Cl, by 4%", "states": {"the surface alone": {"bonded_neighbours_Å": {"O73": "Si75 1.60, Si67 1.62", "O76": "Si67 1.60, Si69 1.62"}, "bader_charges_e": {"O73": -1.67, "O76": -1.67}, "gap_eV": {"r²SCAN+rVV10": 6.15, "HSE06-D3(BJ)": 6.98}, "band_edges_from_the_vacuum_eV": {"r²SCAN+rVV10": {"highest_filled": -7.25, "lowest_empty": -1.11}, "HSE06-D3(BJ)": {"highest_filled": -7.93, "lowest_empty": -0.94}}, "dipole_e_Å": 0.12}, "the free molecule": {"bonded_neighbours_Å": {"Hf114": "Cl118 2.30, Cl115 2.30, Cl117 2.30, Cl116 2.30"}, "bader_charges_e": {"Hf114": 2.39}, "homo_lumo_gap_eV": {"r²SCAN+rVV10": 5.88, "HSE06-D3(BJ)": 6.82}}, "the bound molecule": {"bonded_neighbours_Å": {"O73": "Si75 1.65, Si67 1.66, Hf114 2.40", "O76": "Si67 1.63, Si69 1.66, Hf114 2.35", "Hf114": "Cl116 2.32, Cl115 2.33, Cl117 2.40, Cl118 2.40, O76 2.35, O73 2.40"}, "bader_charges_e": {"O73": -1.67, "O76": -1.67, "Hf114": 2.5, "sum over the atoms from the gas": -0.07}, "gap_eV": {"r²SCAN+rVV10": 5.19, "HSE06-D3(BJ)": 6.16}, "dipole_e_Å": -0.76}}, "vibrations": {"method": "r²SCAN+rVV10, harmonic, with imaginary wavenumbers written as negative", "moving_atoms": "Cl4HfO2Si", "zero_point_energy_less_the_reactants_eV": 0.01, "wavenumbers_per_cm": [993, 917, 757, 721, 611, 454, 420, 375, 370, 364, 353, 327, 319, 139, 136, 133, 119, 102, 91, 67, 53, 49, 37, 21]}, "positions_Å": "Si67 3.38 10.33 13.83; Si69 6.03 11.16 14.42; O73 2.31 9.62 14.88; Si75 1.17 8.57 14.33; O76 4.55 10.60 14.92; Hf114 3.48 10.04 16.94; Cl115 5.29 10.68 18.26; Cl116 1.78 9.31 18.35; Cl117 2.58 12.23 16.59; Cl118 4.27 7.84 16.39"}, "reactions": [{"sort": "scission of its Hf–Cl bond", "equation": "HfCl₄ → HfCl₃* + Cl*, opening one of the face's Si–O bonds", "reacting_bonds": {"where_the_path's_search_began": "with the molecule's Hf brought to an O atom bonded to two Si, and its Cl to a Si atom bonded to one C and three O, across the bond between those", "bonds_to_form": ["Hf114–O78", "Cl115–Si71"], "bonds_to_break": ["Hf114–Cl115", "O78–Si71"]}, "outcome": "One saddle was found on the path.", "doubts": ["Some of these results are doubtful; see the notes after them."], "values": [{"quantity": "barrier, from the bound molecule to the highest saddle", "eV": {"r²SCAN+rVV10": 1.92, "HSE06-D3(BJ)": 1.93, "optB88-vdW": 1.84, "rev-vdW-DF2": 1.77, "ωB97M-V": 1.96}, "agreement": "The slab's 5 methods with dispersion span 0.19 eV, or 10% of r²SCAN+rVV10's value."}, {"quantity": "energy of the highest saddle, from the reactants apart", "eV": {"r²SCAN+rVV10": 0.98, "HSE06-D3(BJ)": 0.88, "optB88-vdW": 0.85, "rev-vdW-DF2": 1.01, "ωB97M-V": 0.89}, "agreement": "The slab's 5 methods with dispersion agree on the sign, and span 0.16 eV, or 16% of r²SCAN+rVV10's value."}, {"quantity": "reaction energy with all the products on the surface, from the reactants apart", "eV": {"r²SCAN+rVV10": -1.33, "HSE06-D3(BJ)": -1.53, "optB88-vdW": -1.54, "rev-vdW-DF2": -1.31, "ωB97M-V": -1.42}, "agreement": "The slab's 5 methods with dispersion agree on the sign, and span 0.23 eV, or 17% of r²SCAN+rVV10's value."}], "notes": ["In the potential, 1 of the 28 paths that were found reached the product with no saddle."], "states": [{"state": "the path's start", "is": "a minimum", "energy_eV": -0.28, "lengths_Å": {"Hf114–O78": 4.67, "Cl115–Si71": 4.47, "Hf114–Cl115": 2.3, "O78–Si71": 1.63}, "bonded_neighbours_Å": {"Si71": "O65 1.62, O78 1.63, O66 1.65, C106 1.84", "O78": "Si71 1.63, Si74 1.64", "Hf114": "Cl116 2.30, Cl115 2.30, Cl118 2.30, Cl117 2.31", "Cl115": "Hf114 2.30"}, "bader_charges_e": {"Si71": 3.26, "O78": -1.69, "Hf114": 2.39, "Cl115": -0.59, "sum over the atoms from the gas": 0.01}, "gap_eV": {"r²SCAN+rVV10": 4.5, "HSE06-D3(BJ)": 5.5}, "dipole_e_Å": 0.08}, {"state": "the saddle", "is": "a saddle", "energy_eV": 0.98, "lengths_Å": {"Hf114–O78": 2.09, "Cl115–Si71": 2.31, "Hf114–Cl115": 2.56, "O78–Si71": 2.18}, "angles_deg": {"Cl115–Hf114–O78": 72, "Si71–O78–Hf114": 105, "Hf114–Cl115–Si71": 87, "O78–Si71–Cl115": 75}, "imaginary_wavenumber_per_cm": 116, "bonded_neighbours_Å": {"Si71": "O65 1.63, O66 1.66, O78 2.18, C106 1.85, Cl115 2.31", "O78": "Si74 1.70, Si71 2.18, Hf114 2.09", "Hf114": "O78 2.09, Cl116 2.31, Cl118 2.33, Cl117 2.35, Cl115 2.56", "Cl115": "Si71 2.31, Hf114 2.56"}, "bader_charges_e": {"Si71": 3.14, "O78": -1.54, "Hf114": 2.48, "Cl115": -0.7, "sum over the atoms from the gas": -0.06}, "gap_eV": {"r²SCAN+rVV10": 4.7, "HSE06-D3(BJ)": 5.72}, "dipole_e_Å": -0.54}, {"state": "the path's end", "is": "a minimum", "energy_eV": -1.33, "lengths_Å": {"Hf114–O78": 1.89, "Cl115–Si71": 2.05, "Hf114–Cl115": 4.02, "O78–Si71": 5.21}, "bonded_neighbours_Å": {"Si71": "O65 1.62, O66 1.65, C106 1.84, Cl115 2.05", "O78": "Si74 1.64, Hf114 1.89", "Hf114": "O78 1.89, Cl116 2.31, Cl117 2.31, Cl118 2.33", "Cl115": "Si71 2.05"}, "bader_charges_e": {"Si71": 3.18, "O78": -1.45, "Hf114": 2.47, "Cl115": -0.79, "sum over the atoms from the gas": -0.18}, "gap_eV": {"r²SCAN+rVV10": 5.19, "HSE06-D3(BJ)": 6.18}, "dipole_e_Å": -0.38}], "positions_Å": {"the saddle": "O65 10.24 1.52 13.45; O66 10.80 -0.94 13.90; Si71 10.53 0.49 14.68; Si74 7.37 1.89 15.01; O78 8.93 1.62 15.63; C106 12.01 1.19 15.54; Hf114 9.20 1.30 17.67; Cl115 9.84 -0.85 16.43; Cl116 7.44 0.29 18.77; Cl117 8.96 3.57 18.23; Cl118 11.14 0.99 18.94", "the path's end": "O65 10.45 1.52 13.48; O66 10.92 -1.08 13.97; Si71 10.92 0.44 14.59; Si74 6.02 2.39 14.65; O78 6.65 3.09 16.00; C106 12.52 0.92 15.37; Hf114 6.86 2.94 17.87; Cl115 9.52 0.50 16.10; Cl116 6.53 0.72 18.44; Cl117 5.19 4.22 18.83; Cl118 8.95 3.71 18.57"}, "notes_on_the_results": {"doubts": ["Its top has no imaginary vibration among the atoms that were moved, so it's very flat, or needs more of the face to move."]}}, {"sort": "a reaction in which the face's Si–O bond parts", "equation": "HfCl₄ → HfCl₃* + Cl*", "reacting_bonds": {"where_the_path's_search_began": "as in a pose that reacted while it was relaxed", "bonds_to_form": ["Cl115–Si71"], "bonds_to_break": ["Si71–O78"], "pairs_that_the_search_drew_together": ["Hf114–O78"], "bonds_free_to_break_or_stay": ["Hf114–Cl115"]}, "outcome": "One saddle was found on the path.", "doubts": ["Some of these results are doubtful; see the notes after them."], "values": [{"quantity": "barrier, from the bound molecule to the highest saddle", "eV": {"r²SCAN+rVV10": 1.92, "HSE06-D3(BJ)": 1.93, "optB88-vdW": 1.84, "rev-vdW-DF2": 1.77, "ωB97M-V": 1.96}, "agreement": "The slab's 5 methods with dispersion span 0.19 eV, or 10% of r²SCAN+rVV10's value."}, {"quantity": "energy of the highest saddle, from the reactants apart", "eV": {"r²SCAN+rVV10": 0.99, "HSE06-D3(BJ)": 0.88, "optB88-vdW": 0.85, "rev-vdW-DF2": 1.01, "ωB97M-V": 0.89}, "agreement": "The slab's 5 methods with dispersion agree on the sign, and span 0.16 eV, or 16% of r²SCAN+rVV10's value."}, {"quantity": "reaction energy with all the products on the surface, from the reactants apart", "eV": {"r²SCAN+rVV10": -1.33, "HSE06-D3(BJ)": -1.53, "optB88-vdW": -1.55, "rev-vdW-DF2": -1.31, "ωB97M-V": -1.42}, "agreement": "The slab's 5 methods with dispersion agree on the sign, and span 0.24 eV, or 18% of r²SCAN+rVV10's value."}], "notes": ["Where two minima follow each other on the path, the saddle between them wasn't located. They can differ in conformation or in bonding."], "states": [{"state": "the saddle", "is": "a saddle", "energy_eV": 0.99, "lengths_Å": {"Cl115–Si71": 2.32, "Si71–O78": 2.17, "Hf114–O78": 2.09, "Hf114–Cl115": 2.56}, "angles_deg": {"O78–Si71–Cl115": 76, "Hf114–Cl115–Si71": 87}, "imaginary_wavenumber_per_cm": 120, "bonded_neighbours_Å": {"Si71": "O65 1.63, O66 1.66, O78 2.17, C106 1.85, Cl115 2.32", "O78": "Si74 1.70, Si71 2.17, Hf114 2.09", "Hf114": "O78 2.09, Cl117 2.31, Cl116 2.33, Cl118 2.35, Cl115 2.56", "Cl115": "Si71 2.32, Hf114 2.56"}, "bader_charges_e": {"Si71": 3.14, "O78": -1.54, "Hf114": 2.48, "Cl115": -0.7, "sum over the atoms from the gas": -0.06}, "gap_eV": {"r²SCAN+rVV10": 4.69, "HSE06-D3(BJ)": 5.7}, "dipole_e_Å": -0.53}, {"state": "the path's end", "is": "a minimum", "energy_eV": -1.33, "lengths_Å": {"Cl115–Si71": 2.05, "Si71–O78": 5.23, "Hf114–O78": 1.9, "Hf114–Cl115": 4.07}, "bonded_neighbours_Å": {"Si71": "O65 1.62, O66 1.65, C106 1.84, Cl115 2.05", "O78": "Si74 1.64, Hf114 1.90", "Hf114": "O78 1.90, Cl117 2.31, Cl118 2.31, Cl116 2.33", "Cl115": "Si71 2.05"}, "bader_charges_e": {"Si71": 3.18, "O78": -1.45, "Hf114": 2.47, "Cl115": -0.79, "sum over the atoms from the gas": -0.18}, "gap_eV": {"r²SCAN+rVV10": 5.19, "HSE06-D3(BJ)": 6.18}, "dipole_e_Å": -0.38}], "notes_on_the_results": {"doubts": ["Its top has no imaginary vibration among the atoms that were moved, so it's very flat, or needs more of the face to move."]}}], "rates": {"about": "Rates are by transition-state theory, from each named method's energies on r²SCAN+rVV10's structures, with a value for each temperature. The spread is the range of the methods' logarithms. rev-vdW-DF2 and optB88-vdW are close kin, so their agreement shows little. Gases are ideal, with their translation, rigid rotation, symmetry number and spin. Calculated vibrations are r²SCAN+rVV10's harmonic ones, of the whole molecule and of the surface's light atoms that it engages. A small imaginary one counts as real, and any under 50 cm⁻¹ is raised to that. Estimated vibrations come from a rule of ours, which turns a gas's rigid motions into soft vibrations and is fitted to calculated ones, so their prefactors are only typical ones. On 919 calculated states, most of them outside that fit, it misses the free energy's thermal part by 12% on average (about 13-fold in a rate at 280 °C), and by far more with bulky ligands, so it's shifted to match a like calculated state where there is one. Every site is taken to cover 0.2 nm², to match the calculated one, to ignore its neighbours and to trap each molecule that strikes it while it's empty. Desorption follows from that by detailed balance. “At once” marks a constant over kT/h, about 10¹³ s⁻¹, where this theory fails and no spread is given. A reaction's rate is how fast an unreacted site is converted for good, if that were its only reaction. A product can fall back until its by-product leaves, or until a further step uses it up, which is assumed to take a second. Only the time that a site spends unreacted is counted, so a rate can exceed that step's. The rate includes the wait for a molecule, so it can't exceed the collisions, and methods that all reach that limit may still differ on the barrier. Tunnelling, other conformers and a weakly bound molecule's free gliding are left out, so the spread isn't the whole error. These are single steps on an ideal face, and not rates of growth.", "celsius": [150, 250, 350, 450], "gas_pressure_Pa": 10, "log10_collisions_with_a_site_per_second": [4.2, 4.1, 4.1, 4.0], "the_whole_molecule": {"vibrations": "calculated", "entropy_of_adsorption_J_per_mol_K_at_250_C_and_1_bar": -170, "desorption": {"log10_prefactor_per_second_at_250_C": 16.8, "arrhenius_activation_energy_eV_at_250_C": {"r²SCAN+rVV10": 0.83, "rev-vdW-DF2": 0.65, "optB88-vdW": 0.88, "HSE06-D3(BJ)": 0.95, "ωB97M-V": 0.97}, "log10_rate_constant_per_second": {"r²SCAN+rVV10": [6.9, 8.8, 10.1, 11.0], "rev-vdW-DF2": [9.0, 10.5, 11.5, 12.2], "optB88-vdW": [6.3, 8.3, 9.6, 10.6], "HSE06-D3(BJ)": [5.5, 7.7, 9.1, 10.1], "ωB97M-V": [5.2, 7.4, 8.9, 10.0], "spread": [3.8, 3.1, 2.6, 2.2]}}, "log10_share_of_sites_taken_if_it_did_not_react": {"r²SCAN+rVV10": [-2.7, -4.7, -6.0, -6.9], "rev-vdW-DF2": [-4.8, -6.4, -7.4, -8.1], "optB88-vdW": [-2.1, -4.2, -5.6, -6.5], "HSE06-D3(BJ)": [-1.4, -3.6, -5.0, -6.1], "ωB97M-V": [-1.1, -3.3, -4.9, -5.9], "spread": [3.7, 3.1, 2.5, 2.2]}}, "reactions": [{"equation": "HfCl₄ → HfCl₃* + Cl*, opening one of the face's Si–O bonds", "vibrations": "calculated and estimated", "over_its_transition_state_from_the_bound_molecule": {"log10_prefactor_per_second_at_250_C": 13.2, "arrhenius_activation_energy_eV_at_250_C": {"r²SCAN+rVV10": 1.96, "rev-vdW-DF2": 1.82, "optB88-vdW": 1.89, "HSE06-D3(BJ)": 1.98, "ωB97M-V": 2.01}, "log10_rate_constant_per_second": {"r²SCAN+rVV10": [-10.2, -5.8, -2.7, -0.5], "rev-vdW-DF2": [-8.4, -4.3, -1.5, 0.5], "optB88-vdW": [-9.3, -5.0, -2.1, 0.1], "HSE06-D3(BJ)": [-10.3, -5.9, -2.8, -0.6], "ωB97M-V": [-10.7, -6.2, -3.1, -0.8], "spread": [2.3, 1.9, 1.6, 1.3]}}, "log10_reverse_rate_constant_per_second": {"r²SCAN+rVV10": [-15.0, -9.6, -6.0, -3.3], "rev-vdW-DF2": [-15.0, -9.7, -6.0, -3.3], "optB88-vdW": [-16.0, -10.4, -6.6, -3.9], "HSE06-D3(BJ)": [-16.1, -10.5, -6.7, -4.0], "ωB97M-V": [-14.8, -9.5, -5.9, -3.2], "spread": [1.3, 1.0, 0.8, 0.8]}, "log10_chance_that_a_colliding_molecule_reacts_before_it_leaves": {"r²SCAN+rVV10": [-17.1, -14.5, -12.8, -11.4], "rev-vdW-DF2": [-17.4, -14.8, -13.0, -11.6], "optB88-vdW": [-15.5, -13.3, -11.7, -10.5], "HSE06-D3(BJ)": [-15.8, -13.5, -11.9, -10.7], "ωB97M-V": [-15.9, -13.6, -12.0, -10.8], "spread": [1.9, 1.5, 1.3, 1.1]}, "log10_rate_per_site_per_second_if_it_were_the_only_reaction": {"r²SCAN+rVV10": [-12.9, -10.4, -8.7, -7.4], "rev-vdW-DF2": [-13.3, -10.7, -8.9, -7.6], "optB88-vdW": [-11.4, -9.2, -7.6, -6.5], "HSE06-D3(BJ)": [-11.7, -9.4, -7.8, -6.7], "ωB97M-V": [-11.8, -9.5, -7.9, -6.7], "spread": [1.9, 1.5, 1.3, 1.1]}}, {"equation": "HfCl₄ → HfCl₃* + Cl*", "vibrations": "calculated and estimated", "over_its_transition_state_from_the_bound_molecule": {"log10_prefactor_per_second_at_250_C": 13.2, "log10_rate_constant_per_second": {"r²SCAN+rVV10": [-10.2, -5.8, -2.7, -0.5], "rev-vdW-DF2": [-8.5, -4.3, -1.5, 0.5], "optB88-vdW": [-9.3, -5.0, -2.1, 0.0], "HSE06-D3(BJ)": [-10.4, -5.9, -2.8, -0.6], "ωB97M-V": [-10.7, -6.2, -3.1, -0.8], "spread": [2.2, 1.9, 1.6, 1.3]}}, "log10_rate_per_site_per_second_if_it_were_the_only_reaction": {"r²SCAN+rVV10": [-13.0, -10.5, -8.7, -7.4], "rev-vdW-DF2": [-13.3, -10.7, -8.9, -7.6], "optB88-vdW": [-11.4, -9.2, -7.6, -6.5], "HSE06-D3(BJ)": [-11.7, -9.4, -7.9, -6.7], "ωB97M-V": [-11.8, -9.5, -7.9, -6.7], "spread": [1.9, 1.5, 1.3, 1.1]}}]}, "run_times": ["placing of the adsorbate's starts, by geometry alone: 2 s on 4 vCPUs (AMD EPYC).", "relaxations with a learned potential, and not DFT, 2 runs (118 atoms): 1 to 29 s each on one shared H100.", "anneals by molecular dynamics, and relaxations with a learned potential, and not DFT, 3 runs (118 atoms): 31 to 64 s each on one shared H100.", "search for poses with the learned potential PET-MAD-S 1.6.0 and D3 (118 atoms): 1,207 s on 16 vCPUs (AMD EPYC).", "r²SCAN+rVV10 relaxation, with the learned potential PET-MAD choosing the steps, 10 runs (113 to 118 atoms): 39 to 152 s each on 16 vCPUs (AMD EPYC).", "r²SCAN+rVV10 single point, with a search for lower electronic states, 14 runs (113 to 118 atoms): 46 to 281 s each on 16 vCPUs (AMD EPYC, Intel Xeon).", "r²SCAN+rVV10 relaxation of a molecule in the DFT code, with the learned potential PET-MAD choosing the steps (5 atoms): 19 s on 8 vCPUs (AMD EPYC).", "r²SCAN+rVV10 single point of a molecule in the DFT code, with a search for lower electronic states (5 atoms): 35 s on 8 vCPUs (AMD EPYC).", "search for the step's paths with the learned potential PET-MAD and D3(BJ) (118 atoms): 5,790 s on 16 vCPUs (AMD EPYC).", "first guesses at the step's saddles with the learned potential PET-MAD and D3(BJ) (118 atoms): 537 s on 16 vCPUs (AMD EPYC).", "searches for saddles and their ends with a learned potential, and not DFT, 3 runs (118 atoms): 37 to 168 s each on one shared H100.", "turning groups about their bonds, with no energies: 2 s on 4 vCPUs (Intel Xeon).", "checks of the proposed structures with the learned potential PET-MAD and D3(BJ) (118 atoms): 223 s on 8 vCPUs (AMD EPYC).", "r²SCAN+rVV10 search for saddles and their ends in the DFT code, with the learned potential PET-MAD choosing the steps, 3 runs (118 atoms): 572 to 2,134 s each on 32 vCPUs (AMD EPYC, Intel Xeon).", "rev-vdW-DF2 single point of a molecule in the DFT code, with a search for lower electronic states (5 atoms): 25 s on 8 vCPUs (AMD EPYC).", "optB88-vdW single point of a molecule in the DFT code, with a search for lower electronic states (5 atoms): 25 s on 8 vCPUs (AMD EPYC).", "HSE06-D3(BJ) single point of a molecule in the DFT code, with a search for lower electronic states (5 atoms): 31 s on 8 vCPUs (AMD EPYC).", "ωB97M-V single point of a molecule in the DFT code, with a search for lower electronic states (5 atoms): 54 s on 8 vCPUs (AMD EPYC).", "rev-vdW-DF2 single point, with a search for lower electronic states, 2 runs (113 to 118 atoms): 37 to 41 s each on 16 vCPUs (AMD EPYC).", "optB88-vdW single point, with a search for lower electronic states, 2 runs (113 to 118 atoms): 42 to 43 s each on 16 vCPUs (AMD EPYC).", "HSE06-D3(BJ) single point, with a search for lower electronic states, 2 runs (113 to 118 atoms): 17 s each on one H200.", "ωB97M-V single point, with a search for lower electronic states, 2 runs (113 to 118 atoms): 30 to 32 s each on one H200.", "rev-vdW-DF2 single points on 3 structures in the DFT code, with a search for lower electronic states, 2 runs (118 atoms): 196 to 261 s each on 16 vCPUs (Intel Xeon).", "optB88-vdW single points on 3 structures in the DFT code, with a search for lower electronic states, 2 runs (118 atoms): 585 to 628 s each on 16 vCPUs (Intel Xeon).", "HSE06-D3(BJ) single points on 3 structures in the DFT code, with a search for lower electronic states, 2 runs (118 atoms): 670 to 972 s each on 16 vCPUs (AMD EPYC, Intel Xeon).", "ωB97M-V single points on 3 structures in the DFT code, with a search for lower electronic states, 2 runs (118 atoms): 1,696 to 2,705 s each on 16 vCPUs (AMD EPYC, Intel Xeon).", "r²SCAN+rVV10 force constants by finite differences in the DFT code, 8 runs (113 to 118 atoms): 117 to 1,688 s each on 16 vCPUs (AMD EPYC, Intel Xeon).", "r²SCAN+rVV10 force constants by finite differences in the DFT code (5 atoms): 127 s on 8 vCPUs (AMD EPYC)."]}